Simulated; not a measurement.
{"formula": "Sr4BiAsO", "space_group": "I4mm", "property": "electric field gradients and quadrupole couplings", "method": {"name": "r²SCAN+rVV10", "program": "dft", "known_error": "In our tests on 74 crystals, 83 quadrupole couplings of various elements lay typically 10% from the measured ones, and within 25% four times in five, though small ones can be far off."}, "notes": ["The gradients are for atoms at rest. Vzz is the tensor's principal value of largest size. A coupling is the size of eQVzz/h, for the isotope's tabulated quadrupole moment Q (Stone, IAEA, INDC(NDS)-0833, 2021, and for Bi arXiv:2503.19488). A site's number counts its element's sites in the structure's order. The gradients are calculated with harder PAW data than usual, which can change the gradients at elements other than Bi by about a tenth.", "Spin–orbit coupling is left out, which can move the gradients at and beside Bi. In our tests it moved some heavy elements' by next to nothing, and Bi's in Bi₂Se₃ by over half.", "The remaining notes are on the crystal's structure and ground state.", "Without spin–orbit coupling, the gap in r²SCAN+rVV10 of a compound of Pb, Bi or Po can be far wider than the real one, as it is in PbTe and Bi₂Te₃.", "With spin–orbit coupling a gap in r²SCAN+rVV10 is usually too narrow, so it needn't be nearer the real one than the gap without."], "values": {"sites": {"Sr1": {"Vzz_1e21_V_per_m2": -8.15, "asymmetry": 0.0, "isotope": "87Sr", "quadrupole_coupling_size_MHz": 60.1, "highest_NQR_line_MHz": 10.0}, "Sr2": {"Vzz_1e21_V_per_m2": 0.76, "asymmetry": 0.0, "isotope": "87Sr", "quadrupole_coupling_size_MHz": 5.59, "highest_NQR_line_MHz": 0.931}, "Sr3": {"Vzz_1e21_V_per_m2": -11.5, "asymmetry": 0.25, "isotope": "87Sr", "quadrupole_coupling_size_MHz": 85.0, "highest_NQR_line_MHz": 14.1}, "Bi": {"Vzz_1e21_V_per_m2": -5.83, "asymmetry": 0.0, "Vzz_axis": "along c (towards a neighbouring Sr)", "isotope": "209Bi", "quadrupole_coupling_size_MHz": 59.5, "highest_NQR_line_MHz": 9.92}, "As": {"Vzz_1e21_V_per_m2": -3.14, "asymmetry": 0.0, "isotope": "75As", "quadrupole_coupling_size_MHz": 23.6, "highest_NQR_line_MHz": 11.8}, "O": {"Vzz_1e21_V_per_m2": 2.48, "asymmetry": 0.0, "isotope": "17O", "quadrupole_coupling_size_MHz": 1.54, "highest_NQR_line_MHz": 0.461}}}, "structure": {"cell": {"a": 4.888, "c": 17.271}, "sites": [["Sr", "2a", 0, 0, 0], ["Sr", "2a", 0, 0, 0.3514], ["Sr", "4b", 0, 0.5, 0.1586], ["Bi", "2a", 0, 0, 0.8036], ["As", "2a", 0, 0, 0.5315], ["O", "2a", 0, 0, 0.143]], "relaxed_in": "r²SCAN+rVV10", "starting_structure": "a calculated one, made by putting other elements into a structure from the Materials Project or the Crystallography Open Database and relaxing it with the learned potential PET-OMat"}, "ground_state": {"method": "r²SCAN+rVV10", "program": "dft", "energy_above_hull_meV_per_atom": 0, "magnetic_order": "none"}, "notes_on_the_results": {"notes": ["By Löwdin's projections, Bi's p orbital along the axis of Vzz holds 1.35 electrons, and the two across it 1.34 each on average. These counts move charge from anions to cations, so they compare only between sites with like neighbours, and to about 0.03 electron. In our tests an imbalance of under 0.2 electron followed the gradient poorly."]}, "run_times": {"this_property": ["r²SCAN+rVV10 single point with electric field gradients (7 atoms, 243 k-points, 800 eV cutoff): 34 s on 4 vCPUs (AMD EPYC).", "r²SCAN+rVV10 single point (7 atoms, 243 k-points): 17 s on 4 vCPUs (AMD EPYC).", "Together these used 3.4 vCPU-minutes."]}}